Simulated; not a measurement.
{"material": "amorphous SiO₂/largely crystalline HfO₂ with an oxide layer of 50% Ge and 50% Zr", "family": "dipole layers between amorphous silica and largely crystalline hafnia", "design": {"dopant": "Ge", "codopant": "Zr", "share": 50}, "added_cations_1e14_per_cm2": {"Ge": 3.63, "Zr": 3.63}, "method": "Learned potentials made this structure. NEP89 quenched the two films, and PET-MAD relaxed them, and then, with every mass set to 25 u, melted the middle of the stack at 5000 K, held it at 3200 K for 4.5 ps, cooled it to 1400 K in 9 ps and then to 100 K, and relaxed it. r²SCAN at 500 eV (PAW, Γ point, dipole correction) then relaxed it for up to 12 steps, towards 0.12 eV/Å. Atoms tagged 0 stayed where the potentials put them, and those tagged 2 moved as one body. The undoped stacks' and crystalline oxides' values were calculated beforehand in the DFT code, with the same PAW files. A threshold shift is the vacuum step of a blank, which is the same stack with a layer of HfO₂, less this stack's.", "check_against_measurements": "This method missed its check: for six elements, differences between mean shifts were 0.32 V off, where 0.25 was allowed and predicting no change gives 0.44. That supports a large change's direction, and not its size. The other quantities are unchecked. No measured shift was compared for Ge. No measured shift was compared for Zr.", "limits": "There is no silicon channel, gate metal or fixed charge, and the layer was put at the interface by hand. The potentials have no explicit long-range electrostatics. PET-MAD's energies favour large dipoles more than r²SCAN's do, so it probably exaggerates differences between layers. The slab's free faces can set its gap. The melt's height is fixed by an assumed volume for each oxide, which the added thickness mostly repeats.", "note": "This is one small glass. Its step scatters from glass to glass by 0.6 to 1.2 V, depending on the layer, so only the mean of many is a prediction. A state's shares are as the DFT code divides it among the atoms, and another division would give other shares.", "zero_of_the_shifts": "The blank only adds HfO₂ to HfO₂, which should shift nothing, yet its vacuum step lies 0.26 ± 0.05 V from that of the stack with no layer, for an unknown cause. So the zero of these shifts is unsure by about that much, and those from the blank were mostly more negative than the measured ones. This layer's mean shift is negative from the blank and positive from the stack with no layer, so the calculation doesn't show which way it moves a threshold.", "threshold_shift_of_all_cells_V": {"mean": -0.046, "standard_error": 0.062, "cells": 127, "mean_from_the_stack_with_no_layer": 0.218}, "r2SCAN": {"vacuum_step_hafnia_less_silica_eV": -1.325, "slab_gap_eV": 4.203, "highest_filled_state_shares": {"O": 0.94, "Si": 0.0, "Hf": 0.03, "Ge": 0.0, "Zr": 0.02}, "lowest_empty_state_shares": {"O": 0.55, "Si": 0.02, "Hf": 0.11, "Ge": 0.14, "Zr": 0.17}, "threshold_shift_V": -0.505, "largest_force_left_eV_per_angstrom": 0.119, "dopants": {"Ge": {"effective_coordination_number": 4.13, "oxygen_bond_angstrom": 1.772, "share_of_its_oxygens_on_Si": 0.31, "share_of_its_oxygens_on_Hf": 0.5}, "Zr": {"effective_coordination_number": 4.45, "oxygen_bond_angstrom": 2.013, "share_of_its_oxygens_on_Si": 0.56, "share_of_its_oxygens_on_Hf": 0.44}}, "Si_O_Si_bridges": 39, "oxygens_on_one_Si": 18, "O_O_bonds": 0}, "structure_from_the_learned_potentials": {"cell_angstrom": [10.5, 10.5, 29.0], "elements": "O O Si O O Si O O O O Si Si O Si O O Si Si Si O Si O O O Si Si O O O O Si Si O O O O Si O O O O O Si O Si Si O Si O O O O Si O O O O O O O O Si O Si Si Si O O Si O O O O O Hf O O O O O O Hf Hf Hf Hf O Hf Hf O O O O O O O Hf O Hf O O O O O O Hf O Hf Hf O O Hf O Hf O O O O O Hf Hf Hf O O Hf O O O Hf O O O Hf Hf O O Hf O O O O Hf Hf O O O Ge O O O Zr Zr O O O Zr O Ge O Ge O Ge Zr O O O O O O", "tags": "100111001101111001110010100101000110100000010100001100010110011111110101211221212111122111112222212112211222112221221111111122221112212212112222111111111111111111111111", "positions_angstrom": [[1.657, 4.549, 9.458], [4.109, 6.675, 7.358], [1.584, 4.051, 7.881], [8.958, 7.902, 11.009], [5.836, 5.972, 11.496], [2.198, 5.77, 10.389], [2.352, 7.379, 5.605], [8.678, 5.124, 7.498], [3.547, 1.687, 10.228], [8.801, 3.424, 9.634], [1.629, 8.667, 6.325], [6.61, 5.212, 12.71], [9.958, 0.583, 14.414], [1.458, 8.714, 9.502], [9.367, 10.359, 11.915], [1.655, 8.47, 7.952], [7.398, 9.168, 8.414], [3.142, 0.274, 16.727], [9.212, 9.436, 10.605], [5.044, 10.058, 10.166], [3.836, 0.393, 6.183], [2.869, 3.189, 7.413], [4.145, 6.23, 16.827], [0.127, 3.354, 7.717], [1.556, 5.505, 13.397], [7.943, 5.652, 6.134], [7.91, 9.407, 5.314], [0.064, 9.474, 9.748], [6.96, 10.434, 7.494], [2.666, 0.545, 15.182], [5.672, 6.67, 7.778], [6.789, 10.482, 5.873], [5.194, 10.15, 5.633], [2.587, 9.813, 9.806], [3.822, 10.302, 12.571], [5.534, 3.272, 6.539], [10.077, 9.93, 13.317], [0.074, 8.82, 5.837], [6.182, 8.06, 8.473], [6.534, 6.389, 6.446], [7.602, 4.289, 5.262], [2.514, 9.981, 5.931], [3.943, 3.288, 6.184], [6.277, 9.378, 12.537], [9.007, 8.393, 6.04], [5.246, 10.345, 11.773], [3.984, 0.674, 7.788], [2.973, 6.073, 6.352], [8.116, 2.613, 7.165], [3.692, 1.853, 5.429], [9.817, 5.152, 11.353], [3.749, 6.002, 10.008], [9.042, 3.619, 8.013], [3.614, 4.779, 5.53], [7.008, 1.477, 5.229], [2.584, 5.701, 14.637], [8.846, 6.849, 5.487], [1.502, 7.256, 10.256], [7.558, 4.124, 11.984], [8.65, 8.45, 7.638], [5.913, 5.393, 8.746], [3.791, 0.3, 9.395], [9.635, 2.682, 12.23], [8.985, 3.762, 11.228], [4.505, 2.43, 11.313], [5.161, 5.262, 10.194], [0.329, 2.729, 16.127], [5.079, 3.699, 10.522], [7.038, 2.917, 5.999], [7.9, 9.85, 9.775], [1.665, 5.462, 7.103], [5.707, 1.417, 11.765], [0.522, 5.992, 23.765], [9.327, 2.533, 19.945], [2.742, 4.196, 19.632], [8.162, 7.733, 21.756], [5.442, 0.738, 21.951], [1.546, 5.959, 19.48], [8.206, 2.481, 23.71], [1.512, 2.315, 19.785], [0.516, 2.492, 23.77], [5.958, 8.823, 17.237], [3.03, 7.88, 19.634], [8.063, 7.635, 19.542], [1.805, 4.165, 15.919], [0.515, 9.494, 23.771], [6.914, 4.232, 23.338], [5.428, 5.905, 18.445], [9.309, 9.45, 20.082], [4.01, 9.406, 16.701], [7.061, 7.192, 17.794], [4.791, 7.877, 18.635], [8.162, 4.23, 21.752], [8.206, 9.478, 23.716], [5.441, 4.237, 21.948], [1.664, 7.743, 23.342], [0.191, 0.74, 21.954], [2.836, 0.738, 19.666], [2.912, 7.749, 21.755], [8.09, 2.563, 15.073], [3.016, 8.309, 14.445], [8.162, 0.729, 21.758], [5.441, 7.74, 21.95], [6.835, 2.325, 19.906], [5.487, 2.59, 18.48], [0.189, 7.742, 21.955], [4.326, 2.488, 22.237], [6.912, 7.733, 23.341], [7.138, 10.106, 15.577], [0.594, 6.785, 13.369], [1.662, 0.742, 23.345], [8.211, 5.977, 23.711], [9.577, 2.487, 22.239], [3.547, 3.348, 15.516], [5.765, 2.486, 23.765], [2.957, 9.494, 23.715], [4.272, 4.183, 18.362], [1.791, 3.766, 17.889], [8.07, 4.295, 19.638], [0.318, 9.426, 18.522], [0.167, 2.544, 18.253], [6.888, 1.463, 17.451], [6.738, 4.23, 18.107], [8.105, 0.714, 19.523], [2.913, 4.24, 21.752], [2.962, 5.992, 23.706], [2.96, 2.495, 23.714], [9.579, 5.986, 22.239], [6.841, 5.994, 20.007], [9.806, 7.609, 18.235], [1.011, 5.979, 16.713], [9.575, 9.489, 22.242], [6.911, 0.732, 23.342], [4.035, 9.638, 20.151], [5.769, 5.986, 23.762], [4.329, 5.989, 22.233], [9.356, 5.997, 20.071], [0.191, 4.237, 21.954], [3.999, 5.98, 20.093], [1.776, 0.331, 17.704], [1.667, 4.24, 23.34], [4.325, 9.49, 22.24], [5.764, 9.485, 23.768], [2.912, 0.746, 21.758], [7.085, 9.565, 18.863], [7.0, 1.368, 15.696], [1.154, 9.738, 13.017], [3.79, 2.852, 12.72], [7.535, 6.43, 13.379], [9.383, 6.719, 12.446], [7.106, 8.571, 14.118], [4.007, 1.241, 17.762], [0.751, 4.184, 14.018], [5.51, 1.714, 14.836], [2.748, 7.283, 16.134], [9.707, 4.434, 18.215], [2.706, 9.865, 13.822], [5.703, 4.521, 13.85], [4.666, 3.139, 14.227], [4.096, 2.392, 20.112], [0.167, 5.996, 18.36], [9.865, 2.527, 14.246], [2.185, 5.274, 11.936], [1.534, 9.551, 20.014], [9.191, 8.612, 13.793], [9.692, 0.664, 18.166], [6.006, 7.842, 15.466], [1.924, 8.158, 17.887]]}, "structure_after_r2SCAN": {"cell_angstrom": [10.5, 10.5, 29.0], "elements": "O O Si O O Si O O O O Si Si O Si O O Si Si Si O Si O O O Si Si O O O O Si Si O O O O Si O O O O O Si O Si Si O Si O O O O Si O O O O O O O O Si O Si Si Si O O Si O O O O O Hf O O O O O O Hf Hf Hf Hf O Hf Hf O O O O O O O Hf O Hf O O O O O O Hf O Hf Hf O O Hf O Hf O O O O O Hf Hf Hf O O Hf O O O Hf O O O Hf Hf O O Hf O O O O Hf Hf O O O Ge O O O Zr Zr O O O Zr O Ge O Ge O Ge Zr O O O O O O", "tags": "100111001101111001110010100101000110100000010100001100010110011111110101211221212111122111112222212112211222112221221111111122221112212212112222111111111111111111111111", "positions_angstrom": [[1.705, 4.55, 9.44], [4.109, 6.675, 7.358], [1.584, 4.051, 7.881], [9.023, 7.862, 10.998], [5.901, 5.913, 11.495], [2.255, 5.781, 10.339], [2.352, 7.379, 5.605], [8.678, 5.124, 7.498], [3.564, 1.649, 10.22], [8.822, 3.382, 9.614], [1.629, 8.667, 6.325], [6.733, 5.141, 12.66], [10.17, 0.483, 14.37], [1.484, 8.709, 9.502], [9.407, 10.305, 11.924], [1.655, 8.47, 7.952], [7.398, 9.168, 8.414], [3.397, 0.22, 16.526], [9.245, 9.402, 10.599], [5.132, 10.062, 10.056], [3.836, 0.393, 6.183], [2.869, 3.189, 7.413], [4.388, 6.112, 16.646], [0.127, 3.354, 7.717], [1.728, 5.424, 13.325], [7.943, 5.652, 6.134], [7.91, 9.407, 5.314], [0.104, 9.488, 9.756], [6.96, 10.434, 7.494], [2.864, 0.468, 14.997], [5.672, 6.67, 7.778], [6.789, 10.482, 5.873], [5.194, 10.15, 5.633], [2.651, 9.759, 9.815], [3.944, 10.266, 12.428], [5.534, 3.272, 6.539], [10.215, 9.84, 13.26], [0.074, 8.82, 5.837], [6.182, 8.06, 8.473], [6.534, 6.389, 6.446], [7.602, 4.289, 5.262], [2.514, 9.981, 5.931], [3.943, 3.288, 6.184], [6.416, 9.36, 12.391], [9.007, 8.393, 6.04], [5.375, 10.332, 11.656], [3.984, 0.674, 7.788], [2.973, 6.073, 6.352], [8.116, 2.613, 7.165], [3.692, 1.853, 5.429], [9.906, 5.075, 11.325], [3.801, 6.069, 9.99], [9.042, 3.619, 8.013], [3.614, 4.779, 5.53], [7.008, 1.477, 5.229], [2.837, 5.578, 14.491], [8.846, 6.849, 5.487], [1.508, 7.245, 10.252], [7.631, 4.026, 11.924], [8.65, 8.45, 7.638], [5.913, 5.393, 8.746], [3.82, 0.275, 9.376], [9.754, 2.602, 12.16], [9.066, 3.692, 11.197], [4.552, 2.399, 11.264], [5.178, 5.263, 10.191], [0.606, 2.624, 15.998], [5.046, 3.699, 10.477], [7.038, 2.917, 5.999], [7.933, 9.826, 9.776], [1.665, 5.462, 7.103], [5.8, 1.415, 11.654], [0.849, 5.914, 23.543], [9.64, 2.447, 19.755], [3.062, 4.134, 19.432], [8.489, 7.655, 21.534], [5.769, 0.66, 21.729], [1.866, 5.902, 19.285], [8.534, 2.404, 23.489], [1.827, 2.218, 19.62], [0.844, 2.414, 23.548], [6.216, 8.794, 17.064], [3.32, 7.791, 19.415], [8.356, 7.576, 19.313], [2.061, 4.075, 15.795], [0.842, 9.417, 23.549], [7.242, 4.155, 23.116], [5.736, 5.824, 18.203], [9.618, 9.372, 19.873], [4.258, 9.352, 16.496], [7.345, 7.158, 17.553], [5.074, 7.794, 18.403], [8.489, 4.153, 21.531], [8.534, 9.4, 23.495], [5.768, 4.16, 21.726], [1.991, 7.665, 23.12], [0.519, 0.662, 21.732], [3.147, 0.654, 19.461], [3.239, 7.671, 21.533], [8.325, 2.512, 14.963], [3.188, 8.214, 14.245], [8.489, 0.652, 21.536], [5.768, 7.663, 21.728], [7.156, 2.27, 19.695], [5.782, 2.512, 18.281], [0.517, 7.665, 21.733], [4.653, 2.411, 22.015], [7.24, 7.656, 23.119], [7.397, 10.015, 15.376], [0.749, 6.687, 13.376], [1.989, 0.665, 23.123], [8.538, 5.899, 23.489], [9.905, 2.409, 22.018], [3.807, 3.215, 15.492], [6.092, 2.408, 23.543], [3.285, 9.416, 23.494], [4.585, 4.103, 18.169], [2.073, 3.692, 17.744], [8.37, 4.206, 19.416], [0.614, 9.348, 18.329], [0.474, 2.438, 18.101], [7.123, 1.309, 17.263], [7.045, 4.136, 17.878], [8.4, 0.628, 19.329], [3.24, 4.163, 21.53], [3.29, 5.915, 23.484], [3.287, 2.418, 23.492], [9.907, 5.909, 22.017], [7.167, 5.921, 19.761], [10.096, 7.54, 18.028], [1.283, 5.895, 16.557], [9.903, 9.412, 22.021], [7.238, 0.655, 23.12], [4.35, 9.559, 19.919], [6.096, 5.909, 23.54], [4.657, 5.912, 22.012], [9.683, 5.927, 19.845], [0.519, 4.16, 21.732], [4.325, 5.906, 19.873], [2.049, 0.273, 17.521], [1.994, 4.162, 23.118], [4.652, 9.412, 22.019], [6.092, 9.408, 23.547], [3.24, 0.669, 21.537], [7.364, 9.476, 18.713], [7.25, 1.268, 15.508], [1.274, 9.629, 12.876], [3.894, 2.798, 12.702], [7.696, 6.344, 13.287], [9.56, 6.664, 12.401], [7.246, 8.483, 13.943], [4.284, 1.17, 17.557], [0.956, 4.09, 13.922], [5.753, 1.6, 14.656], [3.018, 7.197, 15.956], [10.007, 4.339, 18.031], [2.844, 9.771, 13.657], [5.866, 4.452, 13.83], [4.863, 3.039, 14.153], [4.421, 2.307, 19.901], [0.445, 5.92, 18.199], [10.102, 2.432, 14.151], [2.298, 5.221, 11.85], [1.837, 9.462, 19.814], [9.364, 8.511, 13.745], [9.968, 0.582, 17.977], [6.135, 7.802, 15.291], [2.21, 8.092, 17.682]]}, "run_times": ["melt and quench of 2 cells with the learned potential PET-MAD, 64 runs (168 atoms): 2,109 to 6,136 s each on 4 vCPUs (AMD EPYC, Intel Xeon).", "r²SCAN relaxation, 128 runs (168 atoms): 109 to 1,569 s each on 16 vCPUs (AMD EPYC, Intel Xeon).", "HSE06 single point, 4 runs (168 atoms): 424 to 1,477 s each on 16 vCPUs (AMD EPYC, Intel Xeon)."]}